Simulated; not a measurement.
{"formula": "C4H3O2N2I", "space_group": "P2_1", "property": "spin–orbit splittings at the band edges", "method": {"name": "r²SCAN with spin–orbit coupling", "program": "dft", "known_error": "In our tests on 11 semiconductors with no atom heavier than tellurium, r²SCAN's split-off energies were typically 5% under the measured ones (in Carrier and Wei, arXiv:cond-mat/0403409), while its gaps are usually too narrow, and its spin splittings have had only one test against measurement (Sakano et al., arXiv:1205.3005)."}, "notes": ["The bands, and so the gap, were made self-consistent with spin–orbit coupling, with no atom moved.", "Coordinates of k are in the reciprocal axes of the conventional cell.", "The remaining notes are on the crystal's structure and ground state.", "In a crystal of molecules, the gap in r²SCAN+rVV10 was typically 35 to 45% narrower than by G₀W₀ in our tests."], "values": {"r²SCAN_gap_without_the_coupling_eV": 3.28, "r²SCAN_gap_with_the_coupling_eV": 3.21, "valence_top_at": "near k = (0.5, 0.42, 0)", "conduction_bottom_at": "near k = (0, 0.25, 0.5)", "valence_spin_splitting_meV": 81, "valence_spin_splitting_coefficient_α_eV_Å": 0.36, "conduction_spin_splitting_meV": 20}, "structure": {"cell": {"a": 4.794, "b": 4.445, "c": 13.972, "beta": 93.55}, "sites": [["C", "2a", 0.0347, 0, 0.2435], ["C", "2a", 0.2062, 0.9364, 0.0874], ["C", "2a", 0.2269, 0.2148, 0.2681], ["C", "2a", 0.4143, 0.3162, 0.1981], ["H", "2a", 0.1178, 0.4178, 0.7088], ["H", "2a", 0.1239, 0.2038, 0.8575], ["H", "2a", 0.5242, 0.2279, 0.0609], ["O", "2a", 0.2087, 0.8007, 0.0108], ["O", "2a", 0.4117, 0.0195, 0.7905], ["N", "2a", 0.0219, 0.8693, 0.1554], ["N", "2a", 0.3872, 0.1647, 0.1117], ["I", "2a", 0.2652, 0.4027, 0.4041]], "relaxed_in": "r²SCAN+rVV10", "starting_structure": "a measured one from the Crystallography Open Database"}, "ground_state": {"method": "r²SCAN+rVV10", "program": "dft", "energy_above_hull_meV_per_atom": 164, "magnetic_order": "none"}, "notes_on_the_results": {"notes": ["Without the coupling, neither edge is a threefold level that lies clear of the other bands, so no split-off energy is given.", "Spins at the valence edge: the band's two branches lie 81 meV apart. The edge lies 0.118 Å⁻¹ from the zone-boundary point k = (0.5, 0.5, 0), where time reversal makes them meet, and 23 meV higher than the band there. Near that point they part by 2αk, with a linear coefficient α of 0.36 eV Å along [0 1 0] and next to nothing across it. The spins keep mostly to one axis, along [0 1 0]. Their component along it makes up 100% of their squared length, with each direction of k weighted by its splitting squared. Rashba's pattern makes up 0% of the spins' squared length, with the same weights.", "Spins at the conduction edge: the band's two branches lie 20 meV apart, with their spins along [0 1 0]. The edge is a valley away from the k-points at which time reversal makes them meet, so it has no linear coefficient."]}, "run_times": {"this_property": ["r²SCAN single point (24 atoms, 32 k-points): 17 s on 4 vCPUs (Intel Xeon).", "r²SCAN single point (24 atoms, 140 k-points): 14 s on 16 vCPUs (AMD EPYC).", "r²SCAN single point with band energies, 2 runs (24 atoms, 32 k-points): 11 s (bands at 53 k-points) and 13 s (bands at 79 k-points) on 16 vCPUs (AMD EPYC).", "r²SCAN single point with band energies (24 atoms, 32 k-points, bands at 15 k-points): 18 s on 4 vCPUs (AMD EPYC).", "r²SCAN+SOC single point with band energies (24 atoms, 32 k-points, with a search for the band edges over many further k-points): 61 s on 16 vCPUs (AMD EPYC).", "Together these used 29 vCPU-minutes."]}}